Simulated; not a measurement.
{"material": "amorphous SiO₂/largely crystalline HfO₂ with an oxide layer of 75% Nd and 25% Mo", "family": "dipole layers between amorphous silica and largely crystalline hafnia", "design": {"dopant": "Nd", "codopant": "Mo", "share": 25}, "added_cations_1e14_per_cm2": {"Mo": 1.81, "Nd": 5.44}, "method": "Learned potentials made this structure. NEP89 quenched the two films, and PET-MAD relaxed them, and then, with every mass set to 25 u, melted the middle of the stack at 5000 K, held it at 3200 K for 4.5 ps, cooled it to 1400 K in 9 ps and then to 100 K, and relaxed it. r²SCAN in our DFT code at 500 eV (PAW, Γ point, dipole correction) then relaxed it for up to 12 steps, towards 0.12 eV/Å. Atoms tagged 0 stayed where the potentials put them, and those tagged 2 moved as one body. The undoped stacks' and crystalline oxides' values were calculated beforehand in our DFT code, with the same PAW files. A threshold shift is the vacuum step of a blank, which is the same stack with a layer of HfO₂, less this stack's. The learned potential is poor for open 4f shells, so it melted La in place of Nd, and only the DFT relaxation tells the two apart. There Nd is trivalent, with its 4f electrons held in the core, so their levels are left out of the gap.", "check_against_measurements": "This method missed its check: for six elements, differences between mean shifts were 0.32 V off, where 0.25 was allowed and predicting no change gives 0.44. That supports a large change's direction, and not its size. The other quantities are unchecked. No measured shift was compared for Mo. No measured shift was compared for Nd.", "limits": "There is no silicon channel, gate metal or fixed charge, and the layer was put at the interface by hand. The potentials have no explicit long-range electrostatics. PET-MAD's energies favour large dipoles more than r²SCAN's do, so it probably exaggerates differences between layers. The slab's free faces can set its gap. The melt's height is fixed by an assumed volume for each oxide, which the added thickness mostly repeats.", "note": "This is one small glass. Its step scatters from glass to glass by 0.6 to 1.2 V, depending on the layer, so only the mean of many is a prediction. A state's shares are as our DFT code divides it among the atoms, and another division would give other shares.", "caution": "Some of these results are doubtful; see the notes after them.", "zero_of_the_shifts": "The blank only adds HfO₂ to HfO₂, which should shift nothing, yet its vacuum step lies 0.26 ± 0.05 V from that of the stack with no layer, for an unknown cause. So the zero of these shifts is unsure by about that much, and those from the blank were mostly more negative than the measured ones.", "threshold_shift_of_all_cells_V": {"mean": -0.444, "standard_error": 0.076, "cells": 126, "mean_from_the_stack_with_no_layer": -0.181}, "r2SCAN": {"vacuum_step_hafnia_less_silica_eV": -0.449, "slab_gap_eV": 2.233, "highest_filled_state_shares": {"Si": 0.0, "O": 0.95, "Hf": 0.05, "Mo": 0.0, "Nd": 0.0}, "lowest_empty_state_shares": {"Si": 0.0, "O": 0.37, "Hf": 0.02, "Mo": 0.59, "Nd": 0.02}, "threshold_shift_V": -0.944, "largest_force_left_eV_per_angstrom": 0.728, "dopants": {"Mo": {"effective_coordination_number": 4.08, "oxygen_bond_angstrom": 1.795, "share_of_its_oxygens_on_Si": 0.11, "share_of_its_oxygens_on_Hf": 0.33}, "Nd": {"effective_coordination_number": 5.35, "oxygen_bond_angstrom": 2.369, "share_of_its_oxygens_on_Si": 0.5, "share_of_its_oxygens_on_Hf": 0.37}}, "Si_O_Si_bridges": 41, "oxygens_on_one_Si": 13, "O_O_bonds": 0}, "structure_from_the_learned_potentials": {"cell_angstrom": [10.5, 10.5, 30.0], "elements": "Si O O O O O O O O O Si Si O Si O O O O O Si O O Si Si Si O O Si O O O O O Si Si Si Si O O O Si O Si O O Si O Si O O O O O O O Si Si O O Si O Si Si O O Si O O O O O Si Hf Hf O Hf Hf O O O Hf O Hf O O O O O O O O O O O Hf Hf O O O O O O O O O O O Hf O O O Hf O Hf Hf O Hf O O Hf O Hf Hf O O Hf O O Hf O O Hf Hf O Hf O O O Hf O Hf O O Hf O Mo Nd Nd O O O O Nd O O O Nd O O O O Nd O Mo Nd O O", "tags": "01001000000011111010000110011010001111010101011010101011001001100001111011121212221222222221112211222112122112121211121212221112211121211112122111111111111111111111111", "positions_angstrom": [[1.001, 0.464, 6.364], [0.864, 8.926, 9.9], [0.733, 9.462, 5.738], [10.414, 1.648, 6.023], [3.405, 8.782, 12.711], [9.079, 9.995, 8.702], [3.467, 5.588, 7.577], [7.79, 6.24, 5.376], [2.524, 7.428, 5.751], [0.857, 7.606, 7.689], [3.625, 1.691, 6.828], [9.263, 5.832, 5.959], [0.883, 3.778, 14.404], [3.592, 10.123, 11.872], [6.774, 10.028, 17.196], [8.646, 1.318, 18.86], [8.013, 6.361, 11.158], [1.061, 4.887, 7.926], [2.414, 0.397, 14.806], [0.24, 6.236, 8.319], [2.949, 3.075, 7.315], [9.174, 3.035, 8.056], [0.988, 7.881, 6.087], [8.193, 4.901, 11.815], [2.822, 5.293, 11.059], [4.939, 6.402, 5.428], [7.831, 2.153, 5.998], [0.585, 0.869, 11.975], [0.032, 6.449, 9.891], [4.55, 7.909, 7.509], [5.165, 2.071, 10.261], [6.599, 3.22, 8.056], [0.977, 0.293, 7.97], [2.572, 4.368, 8.189], [0.587, 3.929, 12.844], [0.111, 10.2, 9.251], [0.976, 7.523, 10.734], [7.553, 8.957, 10.529], [10.41, 6.859, 5.367], [6.342, 7.792, 12.538], [3.802, 6.824, 6.544], [7.01, 4.573, 12.826], [9.294, 2.764, 6.432], [7.947, 3.801, 10.504], [5.089, 1.95, 6.16], [6.865, 7.568, 11.056], [2.787, 4.252, 9.769], [7.906, 3.385, 9.033], [0.621, 2.46, 12.17], [3.947, 0.714, 8.062], [4.404, 0.685, 12.887], [9.305, 6.053, 7.583], [10.393, 0.726, 10.496], [6.349, 5.993, 7.538], [2.462, 6.814, 10.576], [5.35, 9.409, 16.63], [7.565, 9.588, 9.032], [6.233, 4.165, 5.602], [5.196, 5.4, 15.167], [6.339, 5.727, 5.932], [6.504, 0.295, 8.806], [4.973, 0.728, 9.394], [3.921, 0.816, 14.474], [2.498, 0.951, 5.917], [7.126, 8.416, 8.013], [6.422, 2.822, 6.469], [9.533, 4.225, 5.707], [9.627, 4.575, 12.42], [5.818, 7.135, 9.855], [4.222, 5.03, 11.772], [4.35, 10.098, 10.433], [5.906, 7.376, 8.244], [1.579, 2.668, 20.508], [8.712, 2.849, 20.5], [2.827, 7.122, 15.663], [8.742, 7.042, 24.205], [7.0, 5.298, 18.904], [1.738, 8.296, 22.62], [3.248, 9.504, 20.802], [1.741, 0.321, 22.815], [3.491, 9.708, 23.104], [5.24, 8.296, 22.622], [9.078, 7.923, 17.2], [10.494, 5.892, 24.628], [3.49, 3.085, 24.575], [8.741, 5.569, 22.818], [10.491, 8.332, 24.577], [5.239, 3.045, 22.619], [6.987, 3.084, 24.574], [6.99, 8.334, 24.58], [3.492, 0.645, 24.629], [1.56, 9.353, 18.832], [3.556, 4.232, 20.902], [7.483, 2.309, 14.907], [3.491, 4.457, 23.104], [10.491, 9.706, 23.106], [4.787, 6.351, 18.107], [7.278, 3.834, 17.151], [10.491, 3.083, 24.573], [6.99, 0.644, 24.633], [1.741, 3.046, 22.619], [3.44, 1.622, 17.374], [10.324, 6.952, 20.512], [3.492, 5.894, 24.631], [2.21, 6.491, 19.593], [8.74, 8.296, 22.622], [5.243, 0.32, 22.814], [10.384, 0.099, 19.101], [1.422, 1.364, 18.802], [5.24, 5.571, 22.815], [8.704, 9.044, 18.923], [6.99, 9.707, 23.108], [3.392, 1.718, 20.496], [1.742, 7.041, 24.202], [5.281, 2.653, 20.563], [9.803, 2.499, 16.358], [7.104, 0.111, 19.324], [8.74, 0.32, 22.819], [7.611, 6.616, 17.464], [5.241, 1.792, 24.202], [7.21, 6.7, 20.213], [8.741, 1.792, 24.204], [5.24, 7.042, 24.204], [6.989, 5.895, 24.628], [4.174, 2.414, 14.736], [3.235, 0.215, 18.995], [5.044, 0.027, 15.409], [10.491, 0.644, 24.629], [1.742, 1.793, 24.202], [10.468, 9.478, 20.906], [10.362, 1.616, 20.704], [1.686, 8.262, 20.494], [6.989, 4.457, 23.104], [7.054, 1.632, 20.778], [10.492, 4.457, 23.103], [10.443, 6.602, 17.627], [6.956, 4.123, 20.858], [8.885, 4.434, 19.077], [8.561, 7.992, 20.659], [1.744, 5.571, 22.812], [0.205, 5.473, 19.264], [3.487, 8.335, 24.574], [8.74, 3.046, 22.62], [3.448, 5.018, 19.065], [10.375, 0.13, 13.254], [4.185, 6.265, 16.325], [5.159, 3.158, 12.337], [1.802, 2.693, 16.226], [1.662, 4.862, 12.099], [0.567, 7.742, 12.253], [5.347, 1.064, 19.052], [0.065, 4.166, 20.974], [1.583, 8.715, 13.966], [5.433, 7.926, 15.932], [7.153, 9.488, 20.951], [1.652, 3.992, 18.853], [8.964, 0.126, 15.193], [5.279, 3.892, 18.883], [10.033, 9.97, 16.981], [3.288, 4.711, 16.906], [8.736, 5.022, 15.075], [5.417, 2.268, 16.857], [4.23, 9.422, 17.762], [8.433, 3.504, 15.836], [7.025, 6.818, 14.397], [2.094, 0.285, 11.787], [8.695, 8.315, 15.248]]}, "structure_after_r2SCAN": {"cell_angstrom": [10.5, 10.5, 30.0], "elements": "Si O O O O O O O O O Si Si O Si O O O O O Si O O Si Si Si O O Si O O O O O Si Si Si Si O O O Si O Si O O Si O Si O O O O O O O Si Si O O Si O Si Si O O Si O O O O O Si Hf Hf O Hf Hf O O O Hf O Hf O O O O O O O O O O O Hf Hf O O O O O O O O O O O Hf O O O Hf O Hf Hf O Hf O O Hf O Hf Hf O O Hf O O Hf O O Hf Hf O Hf O O O Hf O Hf O O Hf O Mo Nd Nd O O O O Nd O O O Nd O O O O Nd O Mo Nd O O", "tags": "01001000000011111010000110011010001111010101011010101011001001100001111011121212221222222221112211222112122112121211121212221112211121211112122111111111111111111111111", "positions_angstrom": [[1.001, 0.464, 6.364], [0.844, 8.942, 9.884], [0.733, 9.462, 5.738], [10.414, 1.648, 6.023], [3.591, 8.989, 12.763], [9.079, 9.995, 8.702], [3.467, 5.588, 7.577], [7.79, 6.24, 5.376], [2.524, 7.428, 5.751], [0.857, 7.606, 7.689], [3.625, 1.691, 6.828], [9.263, 5.832, 5.959], [0.5, 3.7, 14.251], [3.668, 10.228, 11.784], [6.828, 10.371, 16.716], [8.681, 1.488, 18.388], [8.032, 6.371, 10.959], [1.061, 4.887, 7.926], [2.451, 0.873, 14.567], [0.24, 6.236, 8.319], [2.949, 3.075, 7.315], [9.174, 3.035, 8.056], [0.988, 7.881, 6.087], [8.266, 4.967, 11.698], [2.893, 5.334, 11.054], [4.939, 6.402, 5.428], [7.831, 2.153, 5.998], [0.685, 0.979, 11.819], [0.069, 6.468, 9.892], [4.55, 7.909, 7.509], [5.212, 2.129, 10.166], [6.599, 3.22, 8.056], [0.977, 0.293, 7.97], [2.572, 4.368, 8.189], [0.633, 3.958, 12.685], [0.105, 10.207, 9.23], [1.002, 7.553, 10.739], [7.55, 8.977, 10.526], [10.41, 6.859, 5.367], [6.398, 7.751, 12.499], [3.802, 6.824, 6.544], [7.17, 4.705, 12.821], [9.294, 2.764, 6.432], [7.872, 3.761, 10.517], [5.089, 1.95, 6.16], [6.87, 7.566, 11.016], [2.75, 4.281, 9.778], [7.906, 3.385, 9.033], [0.908, 2.545, 11.95], [3.947, 0.714, 8.062], [4.368, 0.99, 12.612], [9.305, 6.053, 7.583], [10.408, 0.82, 10.4], [6.349, 5.993, 7.538], [2.486, 6.844, 10.577], [5.431, 9.62, 16.202], [7.565, 9.588, 9.032], [6.233, 4.165, 5.602], [5.036, 5.728, 14.683], [6.339, 5.727, 5.932], [6.504, 0.295, 8.806], [5.001, 0.764, 9.357], [3.979, 1.157, 14.214], [2.498, 0.951, 5.917], [7.126, 8.416, 8.013], [6.422, 2.822, 6.469], [9.533, 4.225, 5.707], [9.759, 4.604, 12.073], [5.784, 7.164, 9.843], [4.348, 5.1, 11.622], [4.413, 10.105, 10.362], [5.906, 7.376, 8.244], [1.639, 2.835, 20.013], [8.756, 3.027, 19.984], [2.832, 7.589, 15.354], [8.775, 7.186, 23.696], [7.046, 5.472, 18.325], [1.772, 8.44, 22.112], [3.298, 9.658, 20.317], [1.775, 0.465, 22.306], [3.524, 9.852, 22.596], [5.274, 8.44, 22.114], [9.237, 8.092, 16.732], [10.527, 6.036, 24.12], [3.524, 3.229, 24.067], [8.774, 5.713, 22.31], [10.524, 8.476, 24.068], [5.273, 3.189, 22.11], [7.02, 3.228, 24.066], [7.024, 8.478, 24.071], [3.526, 0.789, 24.12], [1.622, 9.534, 18.346], [3.619, 4.377, 20.394], [8.014, 2.452, 14.452], [3.524, 4.601, 22.595], [10.524, 9.85, 22.598], [4.92, 6.49, 17.648], [7.369, 4.064, 16.477], [10.525, 3.227, 24.065], [7.023, 0.788, 24.125], [1.775, 3.19, 22.11], [3.632, 1.862, 16.986], [10.381, 7.114, 19.971], [3.525, 6.038, 24.123], [2.308, 6.654, 19.135], [8.773, 8.44, 22.114], [5.276, 0.464, 22.306], [10.445, 0.275, 18.608], [1.488, 1.553, 18.245], [5.273, 5.715, 22.307], [8.75, 9.211, 18.424], [7.024, 9.851, 22.6], [3.424, 1.872, 20.032], [1.776, 7.185, 23.694], [5.336, 2.808, 20.068], [9.979, 2.893, 16.402], [7.168, 0.268, 18.903], [8.773, 0.464, 22.311], [7.716, 6.813, 16.925], [5.275, 1.936, 23.694], [7.29, 6.846, 19.649], [8.774, 1.936, 23.695], [5.274, 7.186, 23.696], [7.023, 6.039, 24.12], [4.514, 2.693, 14.441], [3.308, 0.406, 18.522], [5.074, 0.232, 15.021], [10.525, 0.788, 24.121], [1.775, 1.937, 23.694], [10.504, 9.634, 20.399], [10.431, 1.78, 20.179], [1.742, 8.425, 19.991], [7.023, 4.602, 22.595], [7.126, 1.788, 20.324], [10.525, 4.601, 22.595], [10.578, 6.743, 17.13], [6.996, 4.273, 20.332], [8.934, 4.629, 18.557], [8.62, 8.13, 20.152], [1.777, 5.715, 22.304], [0.267, 5.619, 18.755], [3.52, 8.479, 24.066], [8.773, 3.19, 22.112], [3.539, 5.208, 18.575], [10.439, 0.302, 13.092], [4.148, 6.578, 15.903], [5.353, 3.281, 12.172], [1.874, 2.924, 16.099], [1.839, 4.898, 12.216], [0.633, 7.812, 12.257], [5.41, 1.189, 18.659], [0.107, 4.321, 20.461], [1.654, 9.056, 13.817], [5.553, 8.13, 15.581], [7.196, 9.601, 20.471], [1.732, 4.151, 18.359], [8.939, 0.276, 14.826], [5.363, 3.989, 18.332], [10.164, 10.111, 16.524], [3.16, 5.086, 16.459], [9.044, 5.384, 14.832], [5.709, 2.332, 16.507], [4.332, 9.588, 17.354], [8.814, 3.758, 15.419], [7.146, 6.802, 14.338], [2.098, 0.198, 11.666], [8.728, 8.498, 14.848]]}, "notes_on_the_results": {"known_limit": "Where our DFT code holds a lanthanide's 4f shell in the core, it uses pslibrary's PAW files with an added f projector. That projector was set by agreement with VASP, so a repeat in VASP isn't wholly independent. "}, "run_times": ["melt and quench of 2 cells with the learned potential PET-MAD, 64 runs (167 atoms): 3,159 to 6,174 s each on 4 vCPUs (AMD EPYC).", "r²SCAN relaxation in our DFT code, 128 runs (167 atoms): 173 to 892 s each on 16 vCPUs (AMD EPYC, Intel Xeon).", "HSE06 single point in our DFT code, 4 runs (167 atoms): 528 to 905 s each on 16 vCPUs (AMD EPYC)."]}